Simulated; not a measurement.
{"formula": "Zr5Ti5Ge6", "space_group": "Amm2", "property": "electric field gradients and quadrupole couplings", "method": {"name": "r²SCAN", "program": "dft", "known_error": "In our tests on 74 crystals, 83 quadrupole couplings of various elements lay typically 10% from the measured ones, and within 25% four times in five, though small ones can be far off."}, "notes": ["The gradients are for atoms at rest. Vzz is the tensor's principal value of largest size. A coupling is the size of eQVzz/h, for the isotope's tabulated quadrupole moment Q (Stone, IAEA, INDC(NDS)-0833, 2021). A site's number counts its element's sites in the structure's order."], "values": {"sites": {"Zr1": {"Vzz_1e21_V_per_m2": -5.02, "asymmetry": 0.2, "isotope": "91Zr", "quadrupole_coupling_size_MHz": 21.4, "highest_NQR_line_MHz": 6.35}, "Zr2": {"Vzz_1e21_V_per_m2": -5.31, "asymmetry": 0.34, "isotope": "91Zr", "quadrupole_coupling_size_MHz": 22.6, "highest_NQR_line_MHz": 6.64}, "Zr3": {"Vzz_1e21_V_per_m2": -5.32, "asymmetry": 0.8, "isotope": "91Zr", "quadrupole_coupling_size_MHz": 22.6, "highest_NQR_line_MHz": 6.19}, "Ti1": {"Vzz_1e21_V_per_m2": -3.29, "asymmetry": 0.05, "Vzz_axis": "along b (towards a neighbouring Ge)", "isotope": "49Ti", "quadrupole_coupling_size_MHz": 19.6, "highest_NQR_line_MHz": 4.21}, "Ti2": {"Vzz_1e21_V_per_m2": -1.16, "asymmetry": 0.74, "Vzz_axis": "towards a neighbouring Ti", "isotope": "49Ti", "quadrupole_coupling_size_MHz": 6.91, "highest_NQR_line_MHz": 1.39}, "Ge1": {"Vzz_1e21_V_per_m2": 9.79, "asymmetry": 0.02, "isotope": "73Ge", "quadrupole_coupling_size_MHz": 46.4, "highest_NQR_line_MHz": 7.73}, "Ge2": {"Vzz_1e21_V_per_m2": 6.99, "asymmetry": 0.18, "isotope": "73Ge", "quadrupole_coupling_size_MHz": 33.2, "highest_NQR_line_MHz": 5.51}, "Ge3": {"Vzz_1e21_V_per_m2": 7.33, "asymmetry": 0.17, "isotope": "73Ge", "quadrupole_coupling_size_MHz": 34.8, "highest_NQR_line_MHz": 5.78}, "Ge4": {"Vzz_1e21_V_per_m2": 6.43, "asymmetry": 0.31, "isotope": "73Ge", "quadrupole_coupling_size_MHz": 30.5, "highest_NQR_line_MHz": 5.04}}}, "structure": {"cell": {"a": 5.36, "b": 13.459, "c": 7.891}, "sites": [["Zr", "2a", 0, 0, 0], ["Zr", "4d", 0, 0.1232, 0.3801], ["Zr", "4e", 0.5, 0.1247, 0.131], ["Ti", "2b", 0.5, 0, 0.5186], ["Ti", "8f", 0.2504, 0.1673, 0.7563], ["Ge", "2a", 0, 0, 0.6513], ["Ge", "2b", 0.5, 0, 0.8555], ["Ge", "4d", 0, 0.1988, 0.0576], ["Ge", "4e", 0.5, 0.1936, 0.456]], "relaxed_in": "r²SCAN", "starting_structure": "a calculated one from the Alexandria database"}, "ground_state": {"method": "r²SCAN", "program": "dft", "energy_above_hull_meV_per_atom": 12, "magnetic_order": "none"}, "notes_on_the_results": {"notes": ["At Zr1, Zr2, Zr3, Ge1, Ge2, Ge3 and Ge4, a coarser mesh of k-points may change the gradient by up to a quarter, or by 0.04 × 10²¹ V/m² where it is small."]}, "run_times": {"this_property": ["r²SCAN single point with electric field gradients, 2 runs (16 atoms): 27 s (336 k-points) and 30 s (648 k-points) on 16 vCPUs (AMD EPYC)."]}}